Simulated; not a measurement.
{"formula": "Ti4ZnC2S", "space_group": "P-6m2", "property": "electric field gradients and quadrupole couplings", "method": {"name": "r²SCAN", "program": "dft", "known_error": "In our tests on 74 crystals, 83 quadrupole couplings of various elements lay typically 10% from the measured ones, and within 25% four times in five, though small ones can be far off."}, "notes": ["The gradients are for atoms at rest. Vzz is the tensor's principal value of largest size. A coupling is the size of eQVzz/h, for the isotope's tabulated quadrupole moment Q (Stone, IAEA, INDC(NDS)-0833, 2021). A site's number counts its element's sites in the structure's order."], "caution": "Some of these results are doubtful; see the notes after them.", "values": {"sites": {"Ti1": {"Vzz_1e21_V_per_m2": 0.18, "asymmetry": 0.0, "isotope": "49Ti", "quadrupole_coupling_size_MHz": 1.05, "highest_NQR_line_MHz": 0.226}, "Ti2": {"Vzz_1e21_V_per_m2": 2.75, "asymmetry": 0.0, "isotope": "49Ti", "quadrupole_coupling_size_MHz": 16.4, "highest_NQR_line_MHz": 3.52}, "Zn": {"Vzz_1e21_V_per_m2": -10.4, "asymmetry": 0.0, "Vzz_axis": "along c", "isotope": "67Zn", "quadrupole_coupling_size_MHz": 30.6, "highest_NQR_line_MHz": 9.17}, "C": {"Vzz_1e21_V_per_m2": 0.27, "asymmetry": 0.0}, "S": {"Vzz_1e21_V_per_m2": 2.74, "asymmetry": 0.0, "isotope": "33S", "quadrupole_coupling_size_MHz": 4.6, "highest_NQR_line_MHz": 2.3}}}, "structure": {"cell": {"a": 3.126, "c": 12.418}, "sites": [["Ti", "2g", 0, 0, 0.3625], ["Ti", "2h", "1/3", "2/3", 0.18], ["Zn", "1a", 0, 0, 0], ["C", "2i", "2/3", "1/3", 0.2688], ["S", "1d", "1/3", "2/3", 0.5]], "relaxed_in": "r²SCAN", "starting_structure": "a calculated one from the Open Quantum Materials Database"}, "ground_state": {"method": "r²SCAN", "program": "dft", "energy_above_hull_meV_per_atom": 40, "magnetic_order": "none"}, "notes_on_the_results": {"notes": ["At Ti1, Ti2, C and S, a coarser mesh of k-points may change the gradient by up to a quarter, or by 0.04 × 10²¹ V/m² where it is small."]}, "run_times": {"this_property": ["r²SCAN single point with electric field gradients (8 atoms, 4,732 k-points): 15 s on 16 vCPUs (AMD EPYC).", "r²SCAN single point with electric field gradients (8 atoms, 2,000 k-points): 22 s on 4 vCPUs (AMD EPYC).", "Together these used 5.5 vCPU-minutes."]}}